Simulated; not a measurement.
{"formula": "ZnS", "space_group": "R3m", "property": "relaxed structure and formation energy", "method": {"name": "r²SCAN", "program": "dft", "known_error": "On compounds other than oxides and halides in our tests, it missed measured formation enthalpies by 0.06 eV per atom and volumes by 1.6% on average. Its competing phases and elements may have used any of our builds. Put on one zero, their energies agreed within 0.13 meV per atom in nine of ten, but about one magnetic run in fifty ended in another state."}, "notes": ["A learned potential took the relaxation's first steps, and DFT finished it. No distortion of lower symmetry was looked for, except any that an order of spins or orbitals brings, so the crystal may be unstable against one.", "The hull is built from a list of measured and predicted phases of these elements, in the same method. Most of those were relaxed by a learned potential and then loosely by DFT, which in a few left the potential's cell as it was.", "A label such as Zn1 counts that element's sites, in the structure's order.", "A crystal with this formula and space group has been made, but this one began from another, predicted structure, and needn't have the same arrangement of atoms.", "The formation energy is relative to hcp Zn and orthorhombic S₈.", "The gap in r²SCAN is typically 20 to 30% too narrow, by our tests."], "values": {"formation_energy_eV_per_atom": -0.981, "energy_above_hull_meV_per_atom": 0, "cohesive_energy_eV_per_atom": 3.19, "band_gap_eV": 2.73, "gap_is_direct": true, "least_direct_gap_eV": 2.73, "density_g_per_cm3": 4.13, "volume_Å3_per_atom": 19.57, "magnetic_order": "none", "dimensions_of_bonding": 3, "is_polar": true, "nearest_neighbours_Å": {"Zn–S": 2.33}, "neighbours": {"Zn1, Zn2, Zn3, Zn4 and Zn5": "4 S at 2.33 to 2.34 Å [ZnS₄ tetrahedron]", "S1, S2, S3, S4 and S5": "4 Zn at 2.33 to 2.34 Å"}, "shortest_distances_of_other_pairs_Å": {"Zn–Zn": 3.81}, "lowest_mixture_of_other_formulas": [{"formula": "ZnS2", "space_group": "Pa-3", "share_of_atoms": 0.75, "formation_energy_eV_per_atom": -0.51, "structure_is_from": "the Materials Project"}, {"formula": "Zn", "share_of_atoms": 0.25}], "energy_above_that_mixture_meV_per_atom": -598}, "measured": ["Measured on ZnS (phase not stated): band gap 3.6 eV (300 K).", "Measured on ZnS (cubic, F-43m): band gap 3.68 eV (298 K).", "Measured on ZnS (β, F-43m): band gap 3.6 eV (0 K).", "Measured on ZnS (sphalerite, F-43m): band gap 3.8 eV (p-type).", "Measured on ZnS (phase not stated): band gap 3.7 eV (0 K).", "Measured on ZnS (sphalerite, F-43m): band gap 3.6 eV (at Γ).", "Measured on ZnS (zinc blende, F-43m): cohesive energy 609 kJ/mol.", "Measured on ZnS (phase not stated): cohesive energy 3.18 eV per atom (printed per chemical bond, four bonds per atom pair).", "Measured on ZnS (phase not stated): density 4.09 g/cm³ (300 K).", "Measured on ZnS (β, hexagonal 6mm, P63mc): density 4.1 g/cm³ (single crystal).", "Measured on ZnS (phase not stated): density 4.1 g/cm³ (Ag-activated, small amount).", "Measured on ZnS (phase not stated): formation enthalpy -1.068 eV/atom (298 K).", "Measured on ZnS (cubic (α), F-43m): formation enthalpy -209 kJ/mol.", "Measured on ZnS (zincblende, F-43m): formation enthalpy -206 kJ/mol (298.15 K).", "Measured: volume 19.85 Å³/atom (15-layer polytype, diffraction)."], "structure": {"cell": {"a": 3.809, "c": 46.738}, "sites": [["Zn", "3a", 0, 0, 0], ["Zn", "3a", 0, 0, 0.1334], ["Zn", "3a", 0, 0, 0.2668], ["Zn", "3a", 0, 0, 0.5334], ["Zn", "3a", 0, 0, 0.7334], ["S", "3a", 0, 0, 0.0499], ["S", "3a", 0, 0, 0.1833], ["S", "3a", 0, 0, 0.3167], ["S", "3a", 0, 0, 0.5834], ["S", "3a", 0, 0, 0.7834]], "relaxed_in": "r²SCAN", "before_relaxation": {"source": "a calculated one from the Materials Project", "space_group": "R3m", "cell": {"a": 3.808, "c": 46.712}, "sites": [["Zn", "3a", 0, 0, 0], ["Zn", "3a", 0, 0, 0.1334], ["Zn", "3a", 0, 0, 0.2667], ["Zn", "3a", 0, 0, 0.5334], ["Zn", "3a", 0, 0, 0.7334], ["S", "3a", 0, 0, 0.0499], ["S", "3a", 0, 0, 0.1833], ["S", "3a", 0, 0, 0.3167], ["S", "3a", 0, 0, 0.5834], ["S", "3a", 0, 0, 0.7834]]}}, "notes_on_the_results": {"notes": ["Through its 4 S, each Zn shares corners with 12 Zn (Zn–S–Zn 109 to 110°).", "Another structure of this formula, a measured one (COD 9000107) in space group F-43m, lies 1 meV per atom below the crystal, which counts as a tie, and has nearly the same volume.", "No moments survive from a start with parallel spins.", "The band gap is direct, at Γ."]}, "run_times": {"relaxation_and_ground_state": ["The learned potential PET-MAD, first guess at the structure, which DFT may not use (10 atoms): 10 s on 4 vCPUs (AMD EPYC).", "r²SCAN single point, 2 runs (10 atoms): 12 s (200 k-points) and 14 s (64 k-points, spin-polarised) on 4 vCPUs (Intel Xeon).", "r²SCAN relaxation (10 atoms, 64 k-points, 4 steps): 13 s on 4 vCPUs (Intel Xeon).", "r²SCAN single point with band energies, 2 runs (10 atoms, 64 k-points): 8 s (bands at 3 k-points) and 17 s (bands at 51 k-points) on 4 vCPUs (Intel Xeon).", "Together these used 4.9 vCPU-minutes."]}}